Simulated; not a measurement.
{"formula": "Ca4RhAg", "space_group": "C2/c", "property": "optical response and colour of a metal", "method": {"name": "r²SCAN", "program": "dft", "known_error": "In our tests on 21 metals, its reflectance near 633 nm missed the measured one by 4 percentage points in the median, but by 19 to 28 in copper, TiN and AuAl₂, and in an earlier test by 38 in VN."}, "notes": ["The spectrum is that of independent particles, without local fields or spin–orbit coupling. The free electrons' damping isn't calculated, but taken as 0.1 eV. The transitions between bands are smeared by 0.1 eV, and their lifetimes, which would smooth peaks and dips, are left out.", "A reflectance is a flat surface's at normal incidence, and the colour is that of its mirror reflection in daylight. They and ε are means over polarisations. The film is free-standing and has that mean ε, and the sunlight is AM1.5G. The sphere is far smaller than the wavelength, and a value for a range is a mean over photon energy.", "The lowest plasmon is taken as the first energy at which ε₁ rises through zero with an ε₂ under 2, or under 5 if that zero is sharp. The strongest peak of energy loss can lie far higher. Over 8 eV ε₁ often grazes zero, so the plasmon can be many eV wide, and another zero could have counted. Its energy hasn't been tested against measurement."], "structure": {"cell": {"a": 9.346, "b": 13.703, "c": 6.463, "beta": 122.2}, "sites": [["Ca", "8f", 0.1176, 0.1711, 0.0898], ["Ca", "8f", 0.2111, 0.4386, 0.2854], ["Rh", "4e", 0, 0.0008, 0.25], ["Ag", "4e", 0, 0.6369, 0.25]], "relaxed_in": "r²SCAN", "starting_structure": "a calculated one from the Alexandria database"}, "values": {"unscreened_plasma_energy_of_free_electrons_eV": 2.98, "least_unscreened_plasma_energy_over_polarisations_eV": 2.73, "polarisation_of_plasmon_and_onset": "in the direction in which the crystal conducts best", "lowest_plasmon_eV": 8.2, "interband_onset_eV": null, "reflectance_percent": {"450 nm": 48, "550 nm": 59, "633 nm": 62, "650 nm": 63}, "permittivity_at_633_nm": {"ε1": -7.3, "ε2": 9.4}, "interband_ε2": {"0.5 eV": 66, "0.75 eV": 45, "1 eV": 32, "1.25 eV": 23, "1.5 eV": 16, "2 eV": 9.0, "3 eV": 5.2, "5 eV": 3.1}, "plasmonic_quality_−ε1/ε2_at_633_nm": 0.78, "colour_CIELAB": {"L*": 81, "a*": -1, "b*": 10, "C*": 10}, "sunlight_absorbed_by_an_opaque_piece_percent": 37, "daylight_through_a_10_nm_film_percent": 46, "width_of_hyperbolic_range_eV": 0.0, "absorption_of_a_small_sphere_in_water_um2_per_um3": {"400 to 700 nm": 39, "700 to 1350 nm": 6.4}, "mean_interband_ε2_from_800_to_2500_nm": 34}, "ground_state": {"method": "r²SCAN", "program": "dft", "energy_above_hull_meV_per_atom": 0, "magnetic_order": "none"}, "notes_on_the_results": {"notes": ["The free electrons' plasma energy is 2.98 eV (3.4 nearly perpendicular to the ab plane, 2.8 along b and 2.7 at 5° from a). The plasmon is given for light polarised in the direction in which the crystal conducts best. That polarisation's ε₁ first rises through zero at 4.12 eV, but with an ε₂ of 3.0 that is too damped to count as a plasmon. With such a loss a zero counts only if its width is under a fifth of its energy, and this one's width is 2.36 eV. The lowest zero that is sharp, or has little loss, is the plasmon at 8.20 eV.", "For light polarised in the direction in which the crystal conducts best, the ε₂ of the transitions between bands is already over 1 at 0.3 eV, the lowest energy that is looked at, so no onset is given. A clear window, in which it stays under 1 just above the plasmon, is looked for only where the plasmon lies under 5 eV.", "At 633 nm, depending on the polarisation, the reflectance runs from 58 to 65%, a contrast of 7 points.", "The absorption of a small sphere of it in water has no strong, clear peak between 0.5 and 5 eV, but rises to 86 μm² per μm³ by 5 eV. The sphere's plasmon needs ε₁ near −3.5 and a small ε₂.", "From 4.12 eV to 4.28 eV, ε₁ is negative for one polarisation and positive for another, and that is the widest of several such stretches. But to count as hyperbolic it has to be larger in size than ε₂ in both, and no such range is 0.05 eV wide. Within that stretch it comes nearest at 4.20 eV, where ε is −1.2 + 3.3i along b and 0.14 + 3.4i perpendicular to the ab plane."]}, "run_times": {"this_property": ["r²SCAN single point with independent-particle optics (12 atoms, 160 k-points, 223 bands, k·p interpolation between the k-points): 92 s on 16 vCPUs (AMD EPYC)."]}}